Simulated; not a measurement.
{"formula": "Cs2PbF8", "space_group": "C2/m", "property": "effective masses", "method": {"name": "r²SCAN without spin–orbit coupling or phonons, as the bare bands' conductivity masses, averaged over each edge's carriers at 300 K", "program": "The DFT code and BoltzTraP2 26.3.1"}, "notes": ["A carrier's mass is the harmonic mean over directions.", "The distance to the next band is the least at one k-point, among the states within 0.1 eV of the edge.", "A density-of-states mass gives the effective density of states at 300 K, and can lie under the conductivity mass where a band isn't parabolic.", "Spin–orbit coupling on its heavy atoms can change the masses markedly.", "Values are capped at 50 mₑ. A heavier mass is only rough, and the interpolation's noise can make it far too light.", "Coordinates of k are in the reciprocal axes of the conventional cell.", "The remaining notes are on the crystal's structure and ground state.", "The gap of a halide in r²SCAN is typically 25 to 35% too narrow, by our tests."], "caution": "Some of these results are doubtful; see the notes after them.", "structure": {"cell": {"a": 13.089, "b": 7.685, "c": 7.344, "beta": 122}, "sites": [["Cs", "4i", 0.2132, 0, 0.7803], ["Pb", "2a", 0, 0, 0], ["F", "4i", 0.0472, 0, 0.3185], ["F", "4i", 0.4889, 0, 0.896], ["F", "8j", 0.1309, 0.1848, 0.0608]], "relaxed_in": "r²SCAN", "starting_structure": "a calculated one from the Alexandria database"}, "values": {"electron_mass_mₑ": "over 50", "electron_masses_by_direction_mₑ": {"along c": "over 50", "along b": "over 50", "normal to the bc plane": "over 50"}, "electron_density_of_states_mass_mₑ": 33, "effective_density_of_conduction_states_at_300_K_per_cm3": 4.8e+21, "conduction_bottom_at": "zone-boundary point k = (1, 0, −0.5)", "distance_to_the_next_conduction_band_eV": 1.55, "hole_mass_mₑ": 24, "hole_masses_by_direction_mₑ": {"along b": 13, "at 23° from [101]": 28, "at 13° from [10−1]": "over 50"}, "hole_density_of_states_mass_mₑ": 16, "effective_density_of_valence_states_at_300_K_per_cm3": 1.6e+21, "valence_top_at": "zone-boundary point k = (0.5, 0.5, −0.5)", "distance_to_the_next_valence_band_eV": 0.01}, "ground_state": {"method": "r²SCAN", "program": "dft", "energy_above_hull_meV_per_atom": 60, "magnetic_order": "none"}, "notes_on_the_results": {"notes": ["The conduction band comes within 0.02 eV of its bottom at the zone-boundary point k = (0.5, 0.5, −0.5) too.", "Electrons, whose edge lies at the zone-boundary point k = (1, 0, −0.5): 200 mₑ along c, 15000 along b and over 100000 normal to the bc plane, with a harmonic mean of 580. Their band comes within 0.02 eV of that edge at the zone-boundary point k = (0.5, 0.5, −0.5), where the gap counts as direct. Their density-of-states mass, with all bands and valleys, is 33.4 mₑ. At the edge's own wavevector, the next band lies 1.84 eV higher. Among the states within 0.1 eV of the edge, that vertical distance falls to about 1.55 eV.", "Holes, whose edge lies at the zone-boundary point k = (0.5, 0.5, −0.5): 12.6 mₑ along b, 28.3 at 23° from [101] and 88 at 13° from [10−1], with a harmonic mean of 23.9. Their density-of-states mass, with all bands and valleys, is 16.0 mₑ. At the edge's own wavevector, the next band lies 0.13 eV lower. Among the states within 0.1 eV of the edge, that vertical distance falls to about 0.01 eV.", "HSE06 puts the conduction bottom at zone-boundary point k = (0, 0, 0.5), so the electrons' masses may differ from these.", "HSE06 puts the valence top at zone-boundary point k = (0, 0, 0.5), so the holes' masses may differ from these."], "on_the_method": {"known_error": "We have no test on bands as narrow as its electrons' and holes', whose masses depend strongly on the functional, and whose real carriers often hop as small polarons."}}, "run_times": {"this_property": ["r²SCAN single point with band energies, 2 runs (11 atoms, 3×3×3 k-mesh): 23 s (bands at 55 k-points) and 23 s (bands at 57 k-points) on 4 vCPUs (Intel Xeon).", "r²SCAN single point with band energies, 2 runs (11 atoms, 3×3×3 k-mesh, bands at 320 k-points): 22 to 33 s each on 16 vCPUs (Intel Xeon).", "BoltzTraP2, band interpolation and Boltzmann transport (11 atoms, 10 bands, 72 irreducible k-points): 4 s on 4 vCPUs (AMD EPYC).", "Together these used 18 vCPU-minutes."]}}